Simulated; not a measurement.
{"formula": "Tl2GaCl3", "space_group": "Immm", "property": "relaxed structure and formation energy", "method": {"name": "r²SCAN+rVV10", "program": "our DFT code"}, "notes": ["A learned potential took the relaxation's first steps, and DFT finished it. No distortion of lower symmetry was looked for, except any that an order of spins or orbitals brings, so the crystal may be unstable against one.", "The values with spin–orbit coupling rest on a further run, with no atom moved. All the others leave it out. In our tests on six compounds, our DFT code and VASP differed by 0.01 eV per atom on average in the coupling's effect on the formation energy.", "The hull is built from a list of measured and predicted phases of these elements, in the same method. Most of those were relaxed by a learned potential and then loosely by DFT, which in a few left the potential's cell as it was.", "Without spin–orbit coupling, which lowers free atoms of Tl, Pb, Bi and Po, the cohesive energy is too high.", "A label such as Cl1 counts that element's sites, in the structure's order.", "The formation energy is relative to hcp Tl, α-Ga and Cl₂ molecules.", "Our list of phases has no other structure of this formula, so none was compared.", "Without spin–orbit coupling, the gap in r²SCAN+rVV10 of a halide of Tl or Pb is typically about 10% too narrow.", "With spin–orbit coupling a gap in r²SCAN+rVV10 is usually too narrow, so it needn't be nearer the real one than the gap without."], "values": {"formation_energy_eV_per_atom": -1.014, "energy_above_hull_meV_per_atom": 132, "cohesive_energy_eV_per_atom": 2.96, "band_gap_eV": 2.11, "gap_is_direct": true, "least_direct_gap_eV": 2.11, "density_g_per_cm3": 5.33, "volume_Å3_per_atom": 30.34, "magnetic_order": "none", "formation_energy_with_spin_orbit_eV_per_atom": -0.954, "band_gap_with_spin_orbit_eV": 1.96, "least_direct_gap_with_spin_orbit_eV": 1.96, "dimensions_of_bonding": 3, "is_polar": false, "nearest_neighbours_Å": {"Ga–Cl": 2.98, "Tl–Cl": 3.14}, "neighbours": {"Tl": "6 Cl (4 at 3.14 and 2 at 3.23 Å) [TlCl₆ octahedron, angles 85 to 93°]", "Ga": "6 Cl (4 at 2.98 and 2 at 3.13 Å) [GaCl₆ octahedron, angles 86 to 94°]", "Cl1": "2 Ga at 3.13 Å and 4 Tl at 3.14 Å", "Cl2": "2 Ga at 2.98 Å and 4 Tl (2 at 3.14 and 2 at 3.23 Å)"}, "lowest_mixture_of_other_formulas": [{"formula": "TlCl", "space_group": "Pm-3m", "share_of_atoms": 0.5, "formation_energy_eV_per_atom": -1.214, "structure_is_from": "the Materials Project"}, {"formula": "TlGaCl3", "space_group": "P2_1/c", "share_of_atoms": 0.417, "formation_energy_eV_per_atom": -1.291, "structure_is_from": "Alexandria"}, {"formula": "Ga", "share_of_atoms": 0.083}], "energy_above_that_mixture_meV_per_atom": 132}, "structure": {"cell": {"a": 4.366, "b": 6.257, "c": 13.328}, "sites": [["Tl", "4i", 0, 0, 0.3306], ["Ga", "2a", 0, 0, 0], ["Cl", "2d", 0.5, 0, 0.5], ["Cl", "4j", 0.5, 0, 0.1524]], "relaxed_in": "r²SCAN+rVV10", "before_relaxation": {"source": "a calculated one from the Alexandria database", "space_group": "Immm", "cell": {"a": 4.469, "b": 6.397, "c": 13.576}, "sites": [["Tl", "4i", 0, 0, 0.3322], ["Ga", "2a", 0, 0, 0], ["Cl", "2d", 0.5, 0, 0.5], ["Cl", "4j", 0.5, 0, 0.1531]]}}, "notes_on_the_results": {"notes": ["Through its 6 Cl, Tl shares edges with 7 Tl and 5 Ga, and corners with 4 Tl (Tl–Cl–Tl 172 to 180°) and 2 Ga. Through its 6 Cl, Ga shares edges with 10 Tl and 2 Ga, and corners with 4 Tl and 2 Ga (Ga–Cl–Ga 180°).", "No moments survive from a start with parallel spins.", "The band gap is direct, at the zone-boundary point k = (0.5, 0.5, 0). Here k is in the reciprocal axes of the conventional cell."], "on_the_method": {"known_error": "On compounds with a large volume per atom in our tests, it missed measured formation enthalpies by 0.06 eV per atom and volumes by 1.7% on average. Its competing phases and elements may have used any of our builds. Put on one zero, their energies agreed within 0.13 meV per atom in nine of ten, but about one magnetic run in fifty ended in another state."}}, "run_times": {"relaxation_and_ground_state": ["The learned potential PET-MAD, first guess at the structure, which DFT may not use (6 atoms): 16 s on 4 vCPUs (AMD EPYC).", "Our DFT code, r²SCAN+rVV10 single point, 2 runs (6 atoms, 48 k-points): 3 s and 4 s (spin-polarised) on 4 vCPUs (AMD EPYC).", "Our DFT code, r²SCAN+rVV10 relaxation (6 atoms, 48 k-points, 8 steps): 8 s on 4 vCPUs (AMD EPYC).", "Our DFT code, r²SCAN+rVV10 relaxation (6 atoms, 192 k-points, 4 steps): 21 s on 16 vCPUs (Intel Xeon).", "Our DFT code, r²SCAN+rVV10 single point with band energies, 2 runs (6 atoms, 48 k-points): 4 s (bands at 21 k-points) and 5 s (bands at 78 k-points) on 4 vCPUs (AMD EPYC).", "Our DFT code, r²SCAN+rVV10+SOC single point with band energies (6 atoms, 48 k-points, bands at 7 k-points): 5 s on 4 vCPUs (AMD EPYC).", "Our DFT code, r²SCAN+rVV10+SOC single point with band energies (6 atoms, 48 k-points, with a search for the band edges over many further k-points): 9 s on 16 vCPUs (Intel Xeon).", "Together these used 11 vCPU-minutes."]}}